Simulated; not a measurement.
{"material": "amorphous C₇₂H₂₈ at 2.498 g/cm³", "family": "covalent amorphous films", "design": {"base": "C", "second": "H", "second_percent": 28, "third": null, "third_percent": 0, "fourth": null, "fourth_percent": 0, "packing": 88}, "nominal_atomic_percent": {"C": 72.0, "H": 28.0}, "method": "One cell of this glass, which learned potentials quenched from the melt and DFT then relaxed. One cell's values scatter about the glass's. Springs hindered gas molecules from forming while it was hot, and where there is Si they also hinder any O from bonding to C or H. The density is an input. So fast a quench leaves far more dangling bonds than a real film has, and the composition may really crystallise or unmix. VASP then calculated the cells in r²SCAN+rVV10 at one k-point, without spin. A cell counts as relaxed if no force is over 0.15 eV/Å. A learned potential proposes how the ions follow a strain or a field, and directions in which it slides are pinned. That can leave one cell's modulus a fifth too high. The moduli are Voigt's averages, an upper bound. Neighbours are counted within 0.4 Å of the sum of their covalent radii but not across four-membered rings, and their means are over the atoms other than hydrogen. The mean bond length averages each kind of bond's median, and leaves out bonds to hydrogen. The formation energy is from the elements' crystals and molecules, whose runs had their own cutoff and k-meshes, with no correction. The electrons' responses are plain r²SCAN's. The spectrum is of independent electrons on a finer mesh, with the empty bands raised by HSE06's shift. The index is at 633 nm, from ε∞ in a finite field, with that spectrum's dispersion. A defect's absorption can pull a cell's index below √ε∞.", "check_against_measurements": {"summary": "Against measurements on deposited films, at their measured densities, this method's mean error, and its root-mean-square error in a change, were: Young's modulus 15% high and 31% (9 cases, and 4 with no value); index 31% high and 76% (10 cases, and 7 with no value); dielectric constant κ 4% low and 23% (13 cases, and 1 with no value). Over amorphous materials of all sorts, they were 1% high and 2% for 50 bond lengths, and 1% high and 13% for 53 coordination numbers. The index did no better than predicting no change. No formation energy or thermal conductivity was compared.", "properties": {"Young's modulus": {"bar": "missed, with an error in a change of 31%, against a bar of 22% and 143% for predicting no change", "least_change_taken_as_resolved": "37%"}, "dielectric constant κ": {"bar": "missed, with an error in a change of 23%, against a bar of 15% and 40% for predicting no change", "least_change_taken_as_resolved": "27%"}, "mean bond length": {"bar": "missed, with an error in a change of 2.7% among films, against a bar of 2% and 22% for predicting no change", "least_change_taken_as_resolved": "4%"}, "mean coordination number": {"bar": "missed, with an error in a change of 13% (15% among films), against a bar of 10% and 69% for predicting no change", "least_change_taken_as_resolved": "17%"}}, "failed": {"refractive index": "an error in a change of 76%, against a bar of 3.5% and 18% for predicting no change"}}, "atoms_in_the_cell": {"C": 87, "H": 34}, "density_g_per_cm3": 2.498, "youngs_modulus_gpa": 365.411, "mean_coordination": 3.517, "mean_bond_length_angstrom": 1.492, "formation_energy_ev_per_atom": 0.344, "pressure_gpa": 14.641, "bulk_modulus_gpa": 243.139, "shear_modulus_gpa": 146.221, "hse06_gap_between_levels_at_gamma_ev": 0.958, "failures": ["It gave no response to a field. The electrons didn't reach self-consistency."], "structure_from_the_learned_potential": {"cubic_cell_side_angstrom": 8.952, "positions_angstrom": {"C": [[2.962, 4.816, 0.674], [0.914, 2.039, 3.716], [5.197, 3.902, 4.171], [1.4, 4.312, 4.347], [2.996, 8.397, 6.722], [7.149, 8.587, 5.896], [3.947, 5.177, 8.495], [3.114, 8.304, 5.159], [5.27, 4.921, 0.222], [2.473, 6.015, 6.336], [4.774, 1.687, 3.154], [4.856, 3.148, 2.959], [0.073, 8.661, 3.64], [4.505, 8.667, 4.649], [4.253, 2.122, 5.501], [7.554, 1.494, 7.679], [7.307, 0.786, 2.077], [5.045, 5.634, 1.507], [1.878, 2.21, 6.569], [7.792, 7.988, 8.121], [8.752, 1.172, 3.99], [7.091, 6.163, 6.419], [2.699, 2.367, 5.339], [7.482, 1.65, 3.236], [3.536, 3.705, 2.388], [4.447, 1.18, 0.665], [7.401, 7.185, 2.316], [3.831, 2.762, 7.773], [3.148, 6.977, 7.127], [7.36, 1.083, 6.2], [0.717, 4.758, 8.616], [1.587, 5.436, 0.674], [5.117, 7.065, 1.234], [7.758, 5.176, 7.266], [7.392, 5.749, 2.26], [2.869, 4.702, 6.27], [0.493, 2.025, 6.445], [7.275, 7.621, 6.817], [1.633, 8.62, 7.377], [4.486, 1.704, 6.911], [4.266, 2.647, 0.272], [2.148, 1.49, 4.198], [4.383, 7.626, 0.181], [6.096, 0.132, 1.95], [3.825, 6.643, 8.245], [4.701, 1.148, 4.42], [5.57, 3.476, 0.593], [3.083, 6.186, 2.979], [1.793, 2.592, 0.159], [7.812, 7.896, 3.612], [4.319, 0.081, 8.767], [6.06, 3.579, 2.097], [3.034, 3.306, 0.949], [6.85, 8.149, 4.535], [3.653, 5.191, 1.975], [7.379, 3.029, 2.687], [8.34, 0.653, 1.002], [8.503, 6.944, 8.718], [5.643, 5.217, 3.837], [1.42, 8.194, 3.197], [5.225, 4.361, 6.495], [1.225, 6.397, 5.651], [0.689, 3.366, 3.545], [8.641, 1.422, 5.526], [6.091, 5.105, 2.427], [8.524, 5.629, 8.289], [2.101, 8.944, 4.327], [0.917, 5.719, 1.981], [7.898, 0.352, 8.562], [0.988, 5.749, 4.331], [5.463, 7.709, 4.453], [3.907, 4.273, 7.256], [8.095, 3.872, 6.68], [4.925, 0.935, 1.973], [2.347, 3.854, 5.244], [8.627, 2.658, 7.545], [2.415, 2.454, 7.774], [8.492, 3.785, 2.777], [4.991, 3.432, 5.373], [0.423, 3.273, 8.828], [1.58, 6.442, 3.073], [5.419, 6.237, 4.693], [6.141, 7.752, 1.814], [5.599, 5.812, 6.116], [4.171, 0.263, 7.302], [8.569, 5.109, 2.248], [2.091, 8.69, 1.944]], "H": [[3.362, 5.783, 3.945], [7.578, 6.056, 5.442], [6.557, 1.644, 5.726], [3.647, 7.103, 2.886], [8.697, 3.194, 0.715], [7.368, 3.52, 5.952], [6.65, 1.45, 3.884], [5.059, 6.477, 6.76], [5.535, 1.79, 7.083], [1.055, 7.458, 5.557], [8.188, 7.474, 1.647], [3.16, 8.564, 2.056], [8.862, 5.779, 4.18], [6.643, 1.908, 8.09], [1.839, 6.414, 0.24], [1.314, 4.768, 7.702], [3.089, 7.249, 4.948], [1.635, 1.608, 0.571], [0.87, 0.012, 6.706], [6.11, 5.373, 8.656], [0.436, 6.063, 6.319], [2.871, 1.642, 3.379], [8.92, 1.556, 1.061], [1.264, 7.686, 7.778], [2.785, 3.636, 3.136], [0.093, 8.837, 1.286], [8.947, 4.098, 6.019], [1.808, 8.194, 1.022], [1.708, 0.355, 8.203], [6.392, 3.118, 8.948], [5.974, 3.981, 7.18], [1.93, 0.8, 1.85], [5.035, 8.668, 6.899], [0.287, 7.216, 0.49]]}}, "structure_relaxed_by_dft": {"cubic_cell_side_angstrom": 8.952, "positions_angstrom": {"C": [[2.958, 4.814, 0.687], [0.919, 2.082, 3.667], [5.214, 3.888, 4.184], [1.408, 4.337, 4.313], [2.967, 8.399, 6.71], [7.137, 8.583, 5.948], [3.932, 5.181, 8.506], [3.044, 8.293, 5.149], [5.26, 4.939, 0.23], [2.454, 6.002, 6.353], [4.8, 1.683, 3.162], [4.87, 3.148, 2.957], [0.179, 8.673, 3.768], [4.447, 8.651, 4.64], [4.222, 2.116, 5.494], [7.556, 1.485, 7.703], [7.372, 0.839, 1.995], [5.044, 5.655, 1.521], [1.856, 2.226, 6.561], [7.828, 7.977, 8.158], [8.753, 1.224, 3.961], [7.081, 6.155, 6.456], [2.669, 2.366, 5.322], [7.501, 1.677, 3.188], [3.546, 3.7, 2.396], [4.438, 1.183, 0.667], [7.398, 7.249, 2.355], [3.823, 2.764, 7.775], [3.122, 6.981, 7.142], [7.343, 1.081, 6.215], [0.71, 4.722, 8.635], [1.581, 5.411, 0.686], [5.141, 7.095, 1.231], [7.728, 5.169, 7.337], [7.378, 5.803, 2.305], [2.854, 4.701, 6.272], [0.465, 2.044, 6.425], [7.268, 7.613, 6.866], [1.601, 8.63, 7.336], [4.46, 1.701, 6.906], [4.264, 2.658, 0.272], [2.127, 1.486, 4.161], [4.384, 7.641, 0.162], [6.177, 0.237, 1.782], [3.809, 6.654, 8.254], [4.679, 1.134, 4.421], [5.574, 3.494, 0.587], [3.08, 6.181, 3.0], [1.796, 2.588, 0.165], [7.822, 7.923, 3.691], [4.32, 0.075, 8.755], [6.064, 3.595, 2.087], [3.03, 3.306, 0.956], [6.843, 8.15, 4.586], [3.652, 5.198, 1.99], [7.374, 3.057, 2.678], [8.458, 0.612, 1.014], [8.583, 6.942, 8.74], [5.648, 5.212, 3.857], [1.45, 8.158, 3.103], [5.215, 4.341, 6.513], [1.194, 6.368, 5.67], [0.706, 3.406, 3.474], [8.601, 1.488, 5.494], [6.084, 5.127, 2.444], [8.533, 5.611, 8.327], [1.935, 8.908, 4.336], [0.886, 5.776, 1.949], [7.963, 0.333, 8.572], [0.98, 5.774, 4.319], [5.437, 7.707, 4.483], [3.91, 4.27, 7.264], [8.075, 3.867, 6.723], [4.952, 0.95, 1.96], [2.327, 3.863, 5.224], [8.605, 2.646, 7.564], [2.401, 2.466, 7.771], [8.477, 3.822, 2.75], [4.99, 3.408, 5.378], [0.407, 3.244, 8.845], [1.577, 6.506, 3.071], [5.417, 6.23, 4.714], [6.18, 7.8, 1.731], [5.6, 5.799, 6.138], [4.147, 0.259, 7.285], [8.538, 5.153, 2.222], [2.149, 8.656, 1.883]], "H": [[3.334, 5.759, 3.964], [7.598, 6.041, 5.491], [6.503, 1.614, 5.763], [3.661, 7.092, 2.932], [8.675, 3.148, 0.728], [7.346, 3.525, 5.991], [6.677, 1.433, 3.836], [5.049, 6.454, 6.785], [5.513, 1.785, 7.08], [0.981, 7.42, 5.638], [8.208, 7.499, 1.683], [3.213, 8.503, 2.041], [8.85, 5.794, 4.182], [6.631, 1.853, 8.135], [1.812, 6.385, 0.199], [1.304, 4.726, 7.718], [3.029, 7.24, 4.934], [1.67, 1.585, 0.551], [0.865, 0.044, 6.644], [6.091, 5.387, 8.643], [0.43, 5.96, 6.325], [2.862, 1.584, 3.357], [0.091, 1.513, 1.063], [1.21, 7.688, 7.697], [2.807, 3.599, 3.154], [0.19, 8.786, 1.309], [8.933, 4.118, 6.08], [1.898, 8.191, 0.936], [1.661, 0.325, 8.199], [6.396, 3.149, 8.925], [5.97, 3.961, 7.192], [2.028, 0.775, 1.799], [5.011, 8.673, 6.874], [0.414, 7.24, 0.445]]}}, "run_times": ["melt and quenches on learned NEPs in LAMMPS, and an anneal on PET-MAD-S 1.6, 6 runs (121 to 122 atoms): 4,918 to 9,835 s each on 4 vCPUs (AMD EPYC, Intel Xeon).", "r²SCAN+rVV10 relaxation in VASP, 5 runs (121 to 122 atoms): 278 to 601 s each on 16 vCPUs (AMD EPYC, Intel Xeon).", "a step, with no result, 3 runs: 59 to 3,727 s each on 16 vCPUs (AMD EPYC, Intel Xeon).", "r²SCAN+rVV10 elastic constants in VASP, 4 runs (121 to 122 atoms): 488 to 860 s each on 16 vCPUs (AMD EPYC, Intel Xeon).", "HSE06 levels in VASP, 3 runs (121 to 122 atoms): 72 to 99 s each on 16 vCPUs (AMD EPYC, Intel Xeon).", "r²SCAN optical spectrum in VASP, 3 runs (121 to 122 atoms): 285 to 387 s each on 16 vCPUs (AMD EPYC, Intel Xeon).", "r²SCAN+rVV10 elastic constants in VASP, with no result: 375 s on 16 vCPUs (AMD EPYC)."]}